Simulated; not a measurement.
{"formula": "GdAuTe2", "space_group": "P-42_1m", "property": "altermagnetism and spin splitting", "method": {"name": "r²SCAN+rVV10", "program": "dft", "known_error": "Its classing of a given order agreed with a second analysis for all 137 antiferromagnets in our tests, so it is as sure as the calculated order and structure."}, "notes": ["These values belong to the calculated collinear order, which may well not be the real one, and another order would have others.", "The values leave out spin–orbit coupling.", "The remaining notes are on the crystal's structure and ground state.", "Without spin–orbit coupling, a narrow gap in r²SCAN+rVV10 of a compound of Sb, Te, Hg or Tl can be too wide as well as too narrow.", "With spin–orbit coupling a gap in r²SCAN+rVV10 is usually too narrow, so it needn't be nearer the real one than the gap without.", "r²SCAN+rVV10 can choose the wrong magnetic order, or give one to a crystal that really has none."], "caution": "The crystal's structure or ground state is in some doubt; see the notes after the results.", "structure": {"cell": {"a": 6.829, "c": 4.93}, "sites": [["Gd", "2c", 0, 0.5, 0.1729], ["Au", "2a", 0, 0, 0], ["Te", "4e", 0.1998, 0.6998, 0.6994]], "relaxed_in": "r²SCAN+rVV10", "starting_structure": "a calculated one from the Alexandria database"}, "values": {"is_altermagnet": false, "largest_spin_moment_within_a_sphere_μB": 7.02, "best_other_order_less_best_altermagnet_meV_per_magnetic_atom": -1.8}, "ground_state": {"method": "r²SCAN+rVV10", "program": "dft", "energy_above_hull_meV_per_atom": 59, "magnetic_order": "antiferromagnetic", "kind_of_order_is_decided_in_this_method": false}, "notes_on_the_results": {"notes": ["In the calculated order, spins are opposed in all of the Gd–Gd pairs at 4.93 Å and in half at 5.12 Å. The real crystal's pattern can be another.", "It isn't an altermagnet, since a translation takes one spin's atoms to the other's, which makes the two spins' bands the same at every k-point. Of the orders that were searched, the best altermagnet lies 1.8 meV per Gd higher. That compares the best order of each sort on the structure and k-points of the search's rougher runs, and so leaves out what each gains by relaxing.", "The remaining notes are on the crystal's structure and ground state.", "The magnetic order is undecided, since the lowest states are too close to rank with confidence.", "The gap depends on the order: in r²SCAN+rVV10 and on the same k-points, another state, with a net moment of 7.0 μB per formula unit, has a gap that is 0.14 eV narrower.", "The ground state's band edges weren't searched for again with spin–orbit coupling, so its gap with that may be too wide."]}}